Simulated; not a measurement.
{"material": "amorphous AlLuO₃ on Si", "family": "amorphous insulators on silicon, germanium and other cubic channels", "design": {"channel": "Si", "host": "Al", "guest": "Lu", "share": 0.5, "nitrogen": 0}, "what": "one periodic stack of amorphous AlLuO₃ and Si(001), with two interfaces", "formula": "Al24Lu24O88Si88", "method": "A stack is periodic, with two abrupt interfaces on Si(001), and has no native oxide, interlayer, hydrogen or fixed charge. The insulator has just enough extra anions to take the electrons of the faces' cut bonds. The insulator was melted and quenched between the faces by the learned potential PET-MAD, with every mass set to 25 u, under restraints that keep the channel whole, its back bonds free of anions, the anions apart and the film unpolarised. Then r²SCAN relaxed it for up to about eight steps at one k-point, with the channel's inner planes held, and lined up the two sides by the potentials at their atoms. The insulator's edges are medians over 6 cells of the glass alone, which PET-MAD quenched and r²SCAN relaxed. They are from PBE0 with 1/ε∞ of exact exchange, in one snapshot of PET-MAD's zero-point and 300 K vibrations. The channel's edges are HSE06's at r²SCAN's lattice, with the valence edge raised as spin–orbit coupling raises r²SCAN's. The code is our DFT code, but for the channel's lattice and spin–orbit shift and the glass's ε∞, which are VASP's.", "check_against_measurements": {"summary": "This method failed its check, against internal photoemission from one group on 12 channels and photoemission from seven groups on silicon. Between channels, a change in the insulator's conduction edge over the channel's valence edge was 0.68 eV off (root mean square), where 0.5 was allowed and predicting no change gives 0.70. A change of insulator was 0.69 eV off for electrons, against 0.64, and 0.87 for holes, against 0.92. Without silica, both were about twice as far off as predicting no change. Against internal photoemission, the conduction edges of insulators other than silica lay 0.5 eV too low on silicon, on average, and 0.5 eV too high on germanium. Barriers for holes were 0.7 eV too high on average, and Al₂O₃'s and HfO₂'s on silicon 0.9 to 2.3 eV too high. Nine of the alloy channels weren't compared, SiGe among them. The channel's gap, which the barrier for electrons subtracts, is unchecked, as are the density, the permittivity and the bonds.", "properties": {}}, "caveats": ["The potential feels no long-range field, and it sets where the ions near the interface end up, and so the interface's dipole. Melting eight pairs again in r²SCAN moved their mean barriers by up to 0.7 eV, and the standard errors leave that out.", "A stack has a gap if r²SCAN gives it over 0.3 eV at its one k-point. The others are averaged in, and the mean is unsound if they are the majority.", "By our own rule, a cell is partly crystallised if its cations' strongest Bragg peak is over half a perfect crystal's. Glassy ones have 0.15 to 0.4 of it, and some lie between.", "The hybrid's gaps of these glasses can miss those of real films by about 2 eV either way. Silica's is 9.9 eV against a measured 8.9 (Afanas'ev and Stesmans, 2000)."], "against_photoemission": "This very pair wasn't compared. In the check's Al₂O₃ on Si, the insulator's conduction edge over the channel's valence edge is 1.37 eV below the median of 4 series of measurements (whose values span 0.6 eV), and the barrier for holes is 1.87 eV above the median of 6 series of measurements (whose values span 1.0 eV). In the check's Al₂Hf₂O₇ on Si, the insulator's conduction edge over the channel's valence edge is 0.76 eV below one group's measured value, and the barrier for holes is 1.77 eV above one group's measured value. In the check's AlLaO₃ on Si, the insulator's conduction edge over the channel's valence edge is within 0.1 eV of one group's measured value, and the barrier for holes is 0.36 eV above what follows from that group's gap of the insulator. In the check's LaLuO₃ on Si, the insulator's conduction edge over the channel's valence edge is 0.12 eV below one group's measured value, and the barrier for holes is 0.21 eV above what follows from that group's gap of the insulator. In the check's Lu₂O₃ on Si, the insulator's conduction edge over the channel's valence edge is 0.32 eV below one group's measured value, and the barrier for holes is 0.57 eV above what follows from that group's gap of the insulator. This design may miss by another amount.", "this_stack": {"electron_barrier_ev": 1.426, "hole_barrier_ev": 3.854, "r2scan_gap_at_one_k_point_ev": 1.219}, "mean_of_all_stacks": {"electron_barrier_ev": 1.73, "hole_barrier_ev": 3.55, "percent_with_a_gap": 90.0}, "partly_crystallised": false, "strongest_bragg_peak_of_the_cations": 0.241, "mean_atom_of_the_channel_faces": {"bonds_to_insulator_anions": 2.062, "bonds_to_insulator_cations": 0.125, "bonds_along_the_face": 0.0, "share_with_under_four_bonds": 0.0}, "largest_force_left_ev_angstrom": 0.148, "quench_ps": 13.8, "structure_from_learned_potential": {"lattice_angstrom": [[10.88, 0.0, 0.0], [0.0, 10.88, 0.0], [0.0, 0.0, 29.943]], "sites_fractional": [["Si", 0.0306, 0.0145, 0.4601], ["Si", 0.2143, 0.2331, 0.4438], ["Si", 0.0221, 0.5165, 0.4528], ["Si", 0.2425, 0.7168, 0.4587], ["Si", 0.5001, 0.0203, 0.4544], ["Si", 0.7149, 0.2239, 0.4583], ["Si", 0.532, 0.5153, 0.4523], ["Si", 0.7328, 0.7281, 0.4574], ["Si", 0.107, 0.3734, 0.4024], ["Si", 0.3694, 0.1258, 0.4057], ["Si", 0.1326, 0.8694, 0.4137], ["Si", 0.3798, 0.6185, 0.4101], ["Si", 0.6311, 0.3704, 0.4079], ["Si", 0.8731, 0.1172, 0.4163], ["Si", 0.6164, 0.8697, 0.4136], ["Si", 0.8769, 0.6288, 0.4102], ["Si", 0.9846, 0.2409, 0.3629], ["Si", 0.2483, 0.9937, 0.3635], ["Si", 0.0019, 0.7534, 0.365], ["Si", 0.2494, 0.4967, 0.3635], ["Si", 0.4989, 0.2514, 0.3627], ["Si", 0.7474, 0.9953, 0.3673], ["Si", 0.4982, 0.7493, 0.3644], ["Si", 0.7553, 0.5006, 0.3638], ["Si", 0.125, 0.125, 0.3179], ["Si", 0.375, 0.375, 0.3179], ["Si", 0.125, 0.625, 0.3179], ["Si", 0.375, 0.875, 0.3179], ["Si", 0.625, 0.125, 0.3179], ["Si", 0.875, 0.375, 0.3179], ["Si", 0.625, 0.625, 0.3179], ["Si", 0.875, 0.875, 0.3179], ["Si", 0.0, 0.0, 0.2725], ["Si", 0.25, 0.25, 0.2725], ["Si", 0.0, 0.5, 0.2725], ["Si", 0.25, 0.75, 0.2725], ["Si", 0.5, 0.0, 0.2725], ["Si", 0.75, 0.25, 0.2725], ["Si", 0.5, 0.5, 0.2725], ["Si", 0.75, 0.75, 0.2725], ["Si", 0.125, 0.375, 0.2271], ["Si", 0.375, 0.125, 0.2271], ["Si", 0.125, 0.875, 0.2271], ["Si", 0.375, 0.625, 0.2271], ["Si", 0.625, 0.375, 0.2271], ["Si", 0.875, 0.125, 0.2271], ["Si", 0.625, 0.875, 0.2271], ["Si", 0.875, 0.625, 0.2271], ["Si", 0.0, 0.25, 0.1817], ["Si", 0.25, 0.0, 0.1817], ["Si", 0.0, 0.75, 0.1817], ["Si", 0.25, 0.5, 0.1817], ["Si", 0.5, 0.25, 0.1817], ["Si", 0.75, 0.0, 0.1817], ["Si", 0.5, 0.75, 0.1817], ["Si", 0.75, 0.5, 0.1817], ["Si", 0.125, 0.125, 0.1363], ["Si", 0.375, 0.375, 0.1363], ["Si", 0.125, 0.625, 0.1363], ["Si", 0.375, 0.875, 0.1363], ["Si", 0.625, 0.125, 0.1363], ["Si", 0.875, 0.375, 0.1363], ["Si", 0.625, 0.625, 0.1363], ["Si", 0.875, 0.875, 0.1363], ["Si", 0.9988, 0.0017, 0.0881], ["Si", 0.2454, 0.2561, 0.0901], ["Si", 0.0001, 0.5011, 0.0903], ["Si", 0.2514, 0.7484, 0.0916], ["Si", 0.499, 0.0018, 0.092], ["Si", 0.7545, 0.2481, 0.0883], ["Si", 0.5022, 0.4979, 0.0876], ["Si", 0.7466, 0.7529, 0.0904], ["Si", 0.1379, 0.3948, 0.0442], ["Si", 0.3771, 0.1303, 0.0472], ["Si", 0.1271, 0.8699, 0.0454], ["Si", 0.3784, 0.6319, 0.0438], ["Si", 0.6308, 0.3724, 0.0404], ["Si", 0.8815, 0.1295, 0.0384], ["Si", 0.6278, 0.8853, 0.0458], ["Si", 0.8723, 0.6306, 0.045], ["Si", 0.0083, 0.2779, 0.9975], ["Si", 0.2716, 0.9849, 0.005], ["Si", 0.0125, 0.7347, 0.9988], ["Si", 0.2374, 0.5748, 0.988], ["Si", 0.5204, 0.2227, 0.998], ["Si", 0.7305, 0.0172, 0.9953], ["Si", 0.488, 0.7792, 0.0009], ["Si", 0.7795, 0.4849, 0.9979], ["O", 0.2556, 0.6962, 0.9529], ["O", 0.8961, 0.3277, 0.5703], ["O", 0.1669, 0.7079, 0.8516], ["O", 0.1547, 0.9428, 0.8814], ["Lu", 0.6419, 0.4436, 0.5506], ["Al", 0.0464, 0.4354, 0.8345], ["Al", 0.3178, 0.7389, 0.8198], ["Al", 0.9251, 0.8262, 0.5337], ["O", 0.5896, 0.4539, 0.684], ["O", 0.1154, 0.8868, 0.6648], ["O", 0.7636, 0.0611, 0.5659], ["Lu", 0.3977, 0.4333, 0.8249], ["Lu", 0.1417, 0.0546, 0.625], ["O", 0.9226, 0.3305, 0.665], ["O", 0.5561, 0.2134, 0.7002], ["O", 0.1431, 0.6026, 0.4684], ["Lu", 0.6751, 0.1057, 0.759], ["Al", 0.4855, 0.6508, 0.7558], ["O", 0.3435, 0.3871, 0.6765], ["O", 0.2513, 0.4714, 0.9483], ["O", 0.0814, 0.6005, 0.986], ["O", 0.7917, 0.9956, 0.8029], ["O", 0.0359, 0.5338, 0.7853], ["O", 0.986, 0.7943, 0.9499], ["O", 0.512, 0.0261, 0.7985], ["Lu", 0.301, 0.0748, 0.8372], ["O", 0.6593, 0.827, 0.8546], ["O", 0.0235, 0.8306, 0.7824], ["O", 0.1733, 0.1763, 0.8765], ["O", 0.8224, 0.1887, 0.7182], ["Al", 0.0879, 0.8459, 0.8389], ["O", 0.2945, 0.7384, 0.5098], ["O", 0.4015, 0.2591, 0.8605], ["O", 0.4558, 0.269, 0.9514], ["O", 0.9238, 0.8407, 0.8639], ["O", 0.2601, 0.7147, 0.6048], ["O", 0.7786, 0.5804, 0.56], ["O", 0.1301, 0.1272, 0.4692], ["O", 0.8461, 0.8932, 0.6794], ["Lu", 0.9648, 0.75, 0.6595], ["O", 0.2584, 0.9885, 0.5711], ["O", 0.5516, 0.5901, 0.585], ["Al", 0.9314, 0.5408, 0.5495], ["O", 0.4874, 0.0336, 0.5858], ["O", 0.8945, 0.3797, 0.9759], ["O", 0.3432, 0.9348, 0.7158], ["O", 0.945, 0.0581, 0.9065], ["Lu", 0.3053, 0.3137, 0.6136], ["O", 0.4267, 0.9907, 0.5009], ["O", 0.7957, 0.787, 0.501], ["O", 0.5646, 0.4654, 0.8668], ["O", 0.883, 0.6542, 0.7141], ["O", 0.728, 0.2822, 0.509], ["Lu", 0.1835, 0.6126, 0.5543], ["O", 0.1225, 0.6818, 0.7139], ["O", 0.295, 0.4555, 0.563], ["O", 0.4558, 0.7862, 0.7842], ["Al", 0.945, 0.1682, 0.6805], ["O", 0.9641, 0.4675, 0.4988], ["O", 0.6015, 0.8269, 0.5576], ["O", 0.4017, 0.7118, 0.8699], ["O", 0.2269, 0.1122, 0.7735], ["O", 0.5926, 0.9477, 0.7179], ["Al", 0.9995, 0.3584, 0.6125], ["O", 0.6358, 0.6135, 0.4728], ["Lu", 0.8361, 0.1503, 0.8523], ["O", 0.6703, 0.9688, 0.6359], ["Lu", 0.7136, 0.3144, 0.6687], ["Al", 0.7804, 0.2213, 0.562], ["Al", 0.4643, 0.9231, 0.7561], ["O", 0.4933, 0.4436, 0.4998], ["Al", 0.4769, 0.3588, 0.709], ["O", 0.6821, 0.2492, 0.8072], ["O", 0.9934, 0.9517, 0.5069], ["O", 0.0307, 0.5137, 0.597], ["Al", 0.6788, 0.6989, 0.58], ["Lu", 0.577, 0.2597, 0.8928], ["O", 0.386, 0.8913, 0.9873], ["Lu", 0.9453, 0.3637, 0.746], ["Lu", 0.5339, 0.6254, 0.6552], ["O", 0.5317, 0.731, 0.9525], ["O", 0.2675, 0.3332, 0.4777], ["O", 0.9344, 0.0939, 0.6296], ["Lu", 0.5767, 0.6661, 0.8897], ["O", 0.8947, 0.8488, 0.5921], ["O", 0.0838, 0.1149, 0.7008], ["O", 0.3905, 0.633, 0.706], ["Al", 0.8337, 0.9724, 0.6232], ["Al", 0.7418, 0.6176, 0.7466], ["O", 0.0054, 0.6877, 0.5392], ["O", 0.2451, 0.8839, 0.8051], ["Lu", 0.7196, 0.4292, 0.8181], ["Al", 0.9004, 0.904, 0.9192], ["Al", 0.6873, 0.8426, 0.6816], ["O", 0.7504, 0.5299, 0.9458], ["O", 0.9694, 0.4929, 0.8846], ["Al", 0.5739, 0.9711, 0.8533], ["O", 0.9476, 0.3152, 0.8157], ["Al", 0.8553, 0.4279, 0.9186], ["Al", 0.632, 0.9744, 0.5771], ["O", 0.0856, 0.2278, 0.9543], ["O", 0.669, 0.2978, 0.5989], ["Lu", 0.149, 0.9524, 0.7433], ["O", 0.1998, 0.4383, 0.8576], ["O", 0.3909, 0.3577, 0.759], ["O", 0.7744, 0.3231, 0.887], ["O", 0.3125, 0.1359, 0.6529], ["Lu", 0.2467, 0.2245, 0.7181], ["O", 0.5918, 0.5555, 0.7827], ["O", 0.7809, 0.4575, 0.7495], ["O", 0.7035, 0.7221, 0.6379], ["Lu", 0.3912, 0.8279, 0.5681], ["Al", 0.3747, 0.0792, 0.5468], ["Lu", 0.3162, 0.8528, 0.9161], ["O", 0.3866, 0.2367, 0.5512], ["Al", 0.1043, 0.0803, 0.9161], ["Lu", 0.2314, 0.525, 0.733], ["O", 0.2188, 0.023, 0.9559], ["Al", 0.9849, 0.68, 0.7609], ["O", 0.6284, 0.1252, 0.9799], ["O", 0.1254, 0.2593, 0.6139], ["Lu", 0.4753, 0.0233, 0.6608], ["Lu", 0.2702, 0.2997, 0.9162], ["Lu", 0.2774, 0.7748, 0.6719], ["O", 0.4314, 0.9744, 0.8807], ["O", 0.8181, 0.6968, 0.7928], ["Al", 0.3594, 0.3705, 0.5203], ["O", 0.6266, 0.7084, 0.7178], ["O", 0.6103, 0.1177, 0.4669], ["O", 0.6614, 0.09, 0.8772], ["O", 0.3333, 0.5961, 0.7893], ["O", 0.7737, 0.9331, 0.9539], ["O", 0.1261, 0.3674, 0.725], ["Al", 0.8032, 0.8391, 0.8231], ["O", 0.4518, 0.8259, 0.6411], ["Lu", 0.1361, 0.5937, 0.9055]]}, "structure_after_r2scan": {"lattice_angstrom": [[10.88, 0.0, 0.0], [0.0, 10.88, 0.0], [0.0, 0.0, 29.943]], "sites_fractional": [["Si", 0.0298, 0.0118, 0.459], ["Si", 0.2134, 0.2308, 0.4447], ["Si", 0.0249, 0.517, 0.4533], ["Si", 0.2432, 0.7188, 0.458], ["Si", 0.5035, 0.0229, 0.4552], ["Si", 0.7165, 0.2271, 0.4595], ["Si", 0.5316, 0.5172, 0.4518], ["Si", 0.733, 0.728, 0.4579], ["Si", 0.1094, 0.3734, 0.4031], ["Si", 0.3709, 0.1266, 0.4068], ["Si", 0.1331, 0.8694, 0.413], ["Si", 0.3803, 0.6205, 0.4097], ["Si", 0.6316, 0.3712, 0.4084], ["Si", 0.8728, 0.1192, 0.4169], ["Si", 0.6175, 0.871, 0.4144], ["Si", 0.8784, 0.629, 0.4111], ["Si", 0.9859, 0.2418, 0.363], ["Si", 0.2497, 0.995, 0.3635], ["Si", 0.0022, 0.7528, 0.3646], ["Si", 0.2498, 0.4971, 0.3633], ["Si", 0.4994, 0.2515, 0.3629], ["Si", 0.7477, 0.9969, 0.3673], ["Si", 0.4998, 0.7507, 0.3641], ["Si", 0.756, 0.5011, 0.364], ["Si", 0.125, 0.125, 0.3179], ["Si", 0.375, 0.375, 0.3179], ["Si", 0.125, 0.625, 0.3179], ["Si", 0.375, 0.875, 0.3179], ["Si", 0.625, 0.125, 0.3179], ["Si", 0.875, 0.375, 0.3179], ["Si", 0.625, 0.625, 0.3179], ["Si", 0.875, 0.875, 0.3179], ["Si", 0.0, 0.0, 0.2725], ["Si", 0.25, 0.25, 0.2725], ["Si", 0.0, 0.5, 0.2725], ["Si", 0.25, 0.75, 0.2725], ["Si", 0.5, 0.0, 0.2725], ["Si", 0.75, 0.25, 0.2725], ["Si", 0.5, 0.5, 0.2725], ["Si", 0.75, 0.75, 0.2725], ["Si", 0.125, 0.375, 0.2271], ["Si", 0.375, 0.125, 0.2271], ["Si", 0.125, 0.875, 0.2271], ["Si", 0.375, 0.625, 0.2271], ["Si", 0.625, 0.375, 0.2271], ["Si", 0.875, 0.125, 0.2271], ["Si", 0.625, 0.875, 0.2271], ["Si", 0.875, 0.625, 0.2271], ["Si", 0.0, 0.25, 0.1817], ["Si", 0.25, 0.0, 0.1817], ["Si", 0.0, 0.75, 0.1817], ["Si", 0.25, 0.5, 0.1817], ["Si", 0.5, 0.25, 0.1817], ["Si", 0.75, 0.0, 0.1817], ["Si", 0.5, 0.75, 0.1817], ["Si", 0.75, 0.5, 0.1817], ["Si", 0.125, 0.125, 0.1363], ["Si", 0.375, 0.375, 0.1363], ["Si", 0.125, 0.625, 0.1363], ["Si", 0.375, 0.875, 0.1363], ["Si", 0.625, 0.125, 0.1363], ["Si", 0.875, 0.375, 0.1363], ["Si", 0.625, 0.625, 0.1363], ["Si", 0.875, 0.875, 0.1363], ["Si", 0.9988, 0.0013, 0.0885], ["Si", 0.2448, 0.2573, 0.0903], ["Si", 0.0002, 0.5012, 0.0905], ["Si", 0.2519, 0.7481, 0.0917], ["Si", 0.499, 0.0017, 0.0921], ["Si", 0.7545, 0.2481, 0.0885], ["Si", 0.5014, 0.4988, 0.0881], ["Si", 0.7463, 0.753, 0.0907], ["Si", 0.1388, 0.3967, 0.0434], ["Si", 0.3761, 0.1314, 0.0477], ["Si", 0.1267, 0.8695, 0.0458], ["Si", 0.3797, 0.6328, 0.0438], ["Si", 0.6295, 0.3729, 0.0411], ["Si", 0.8821, 0.1298, 0.0387], ["Si", 0.6284, 0.8854, 0.046], ["Si", 0.8725, 0.6313, 0.0455], ["Si", 0.0069, 0.2788, 0.9986], ["Si", 0.2708, 0.9859, 0.0058], ["Si", 0.0135, 0.7333, 0.9989], ["Si", 0.2354, 0.5695, 0.9903], ["Si", 0.5205, 0.2224, 0.9992], ["Si", 0.7307, 0.0179, 0.9962], ["Si", 0.4875, 0.781, 0.0016], ["Si", 0.7789, 0.4855, 0.9986], ["O", 0.2559, 0.6941, 0.9545], ["O", 0.9021, 0.3404, 0.5714], ["O", 0.1695, 0.7078, 0.852], ["O", 0.1558, 0.9426, 0.882], ["Lu", 0.6358, 0.4469, 0.5511], ["Al", 0.0458, 0.4396, 0.8353], ["Al", 0.3207, 0.7399, 0.8203], ["Al", 0.9265, 0.8227, 0.5334], ["O", 0.5868, 0.4619, 0.6836], ["O", 0.1199, 0.8931, 0.6653], ["O", 0.7691, 0.0705, 0.5676], ["Lu", 0.395, 0.4326, 0.8263], ["Lu", 0.1475, 0.0601, 0.6256], ["O", 0.9292, 0.3328, 0.6666], ["O", 0.5615, 0.2201, 0.7013], ["O", 0.1452, 0.6041, 0.4691], ["Lu", 0.678, 0.1082, 0.7591], ["Al", 0.4899, 0.654, 0.7555], ["O", 0.3441, 0.394, 0.6783], ["O", 0.2522, 0.4693, 0.949], ["O", 0.0791, 0.5989, 0.9854], ["O", 0.7943, 0.9978, 0.8036], ["O", 0.0351, 0.5373, 0.7861], ["O", 0.9854, 0.7961, 0.9507], ["O", 0.5145, 0.0276, 0.7989], ["Lu", 0.3023, 0.0744, 0.8385], ["O", 0.6621, 0.8288, 0.8548], ["O", 0.0249, 0.8329, 0.783], ["O", 0.1727, 0.1759, 0.8772], ["O", 0.827, 0.1907, 0.7196], ["Al", 0.0891, 0.8449, 0.8397], ["O", 0.2945, 0.7432, 0.5092], ["O", 0.4016, 0.2588, 0.8618], ["O", 0.4567, 0.2699, 0.9523], ["O", 0.9249, 0.8395, 0.8644], ["O", 0.2616, 0.7216, 0.604], ["O", 0.7778, 0.577, 0.5609], ["O", 0.1288, 0.124, 0.4691], ["O", 0.8519, 0.8966, 0.6789], ["Lu", 0.9703, 0.7534, 0.6588], ["O", 0.2656, 0.9976, 0.5723], ["O", 0.5504, 0.5989, 0.5839], ["Al", 0.9307, 0.5301, 0.5513], ["O", 0.4948, 0.0429, 0.587], ["O", 0.8938, 0.3805, 0.9771], ["O", 0.3468, 0.9394, 0.7164], ["O", 0.9442, 0.0576, 0.9062], ["Lu", 0.3109, 0.3194, 0.6151], ["O", 0.4307, 0.9946, 0.5025], ["O", 0.7929, 0.7838, 0.5029], ["O", 0.5658, 0.4666, 0.8652], ["O", 0.8868, 0.6566, 0.7134], ["O", 0.7307, 0.2876, 0.5104], ["Lu", 0.1823, 0.617, 0.5543], ["O", 0.1264, 0.6872, 0.7144], ["O", 0.2952, 0.4601, 0.5641], ["O", 0.4591, 0.7877, 0.7846], ["Al", 0.9479, 0.1692, 0.6815], ["O", 0.9703, 0.4652, 0.4995], ["O", 0.6039, 0.8342, 0.558], ["O", 0.4033, 0.7108, 0.8707], ["O", 0.2272, 0.1142, 0.7754], ["O", 0.5963, 0.9511, 0.7179], ["Al", 0.0056, 0.3638, 0.6146], ["O", 0.6353, 0.6142, 0.4733], ["Lu", 0.8368, 0.1525, 0.8527], ["O", 0.6757, 0.9722, 0.6359], ["Lu", 0.7198, 0.3269, 0.6726], ["Al", 0.7855, 0.2317, 0.5639], ["Al", 0.4682, 0.9245, 0.7563], ["O", 0.4887, 0.4475, 0.4993], ["Al", 0.4793, 0.3642, 0.7098], ["O", 0.6827, 0.2507, 0.807], ["O", 0.9939, 0.9464, 0.5055], ["O", 0.0347, 0.5191, 0.6], ["Al", 0.6824, 0.7032, 0.5782], ["Lu", 0.5777, 0.2623, 0.8934], ["O", 0.3848, 0.8926, 0.988], ["Lu", 0.9503, 0.3653, 0.7466], ["Lu", 0.5366, 0.6344, 0.654], ["O", 0.5311, 0.7352, 0.9527], ["O", 0.2607, 0.3259, 0.4816], ["O", 0.9409, 0.0982, 0.6301], ["Lu", 0.5785, 0.6675, 0.8904], ["O", 0.8996, 0.8538, 0.5915], ["O", 0.0869, 0.1189, 0.7024], ["O", 0.3939, 0.6393, 0.7059], ["Al", 0.8393, 0.9775, 0.6226], ["Al", 0.744, 0.6192, 0.7453], ["O", 0.0017, 0.6826, 0.5401], ["O", 0.2475, 0.8842, 0.8056], ["Lu", 0.7217, 0.4295, 0.8167], ["Al", 0.8994, 0.9037, 0.9195], ["Al", 0.6933, 0.8467, 0.6808], ["O", 0.7495, 0.5303, 0.9464], ["O", 0.9698, 0.4955, 0.8857], ["Al", 0.5754, 0.9724, 0.8538], ["O", 0.9437, 0.3209, 0.8167], ["Al", 0.8563, 0.4294, 0.9194], ["Al", 0.6375, 0.9814, 0.5771], ["O", 0.0822, 0.2296, 0.9545], ["O", 0.6773, 0.3078, 0.6017], ["Lu", 0.1523, 0.954, 0.7438], ["O", 0.1997, 0.4378, 0.8582], ["O", 0.3957, 0.3587, 0.7602], ["O", 0.775, 0.3247, 0.8877], ["O", 0.3175, 0.1412, 0.6543], ["Lu", 0.2512, 0.2262, 0.72], ["O", 0.5998, 0.5596, 0.7806], ["O", 0.7821, 0.4562, 0.7454], ["O", 0.7076, 0.7262, 0.6365], ["Lu", 0.394, 0.8335, 0.5667], ["Al", 0.383, 0.0874, 0.548], ["Lu", 0.3166, 0.851, 0.9175], ["O", 0.3972, 0.2453, 0.5531], ["Al", 0.1032, 0.0795, 0.9163], ["Lu", 0.2356, 0.5304, 0.7327], ["O", 0.2173, 0.0249, 0.9568], ["Al", 0.985, 0.6832, 0.7612], ["O", 0.6278, 0.1251, 0.9807], ["O", 0.131, 0.2644, 0.6152], ["Lu", 0.4806, 0.028, 0.6611], ["Lu", 0.2693, 0.2975, 0.9181], ["Lu", 0.2807, 0.7803, 0.6712], ["O", 0.4332, 0.9717, 0.8812], ["O", 0.8206, 0.6979, 0.7921], ["Al", 0.357, 0.3743, 0.521], ["O", 0.6313, 0.714, 0.7166], ["O", 0.6121, 0.121, 0.4693], ["O", 0.6619, 0.0927, 0.8775], ["O", 0.3369, 0.5972, 0.7895], ["O", 0.7734, 0.9354, 0.9542], ["O", 0.1323, 0.3705, 0.7278], ["Al", 0.806, 0.8399, 0.8229], ["O", 0.4545, 0.8323, 0.6408], ["Lu", 0.1404, 0.593, 0.9064]]}, "definitions": "The barrier for holes is the channel's valence edge less the insulator's, and that for electrons is the insulator's conduction edge less the channel's. By our own rule, the glass's valence edge passes over one filled level for every 20 anions, which in oxides usually puts it 0.2 to 0.7 eV under the highest, and with nitrogen can put it further. Its conduction edge passes over up to as many empty levels that are spread over fewer than ten atoms.", "run_times": ["r²SCAN and HSE06 on the channel's crystal in our DFT code (8 atoms): 26 s on 16 vCPUs (Intel Xeon).", "melt, quench and vibrations of the glass with PET-MAD, 6 runs (110 atoms): 2,992 to 3,443 s each on 4 vCPUs (AMD EPYC).", "r²SCAN relaxation of the glass in our DFT code, 6 runs (110 atoms): 153 to 963 s each on 16 vCPUs (AMD EPYC, Intel Xeon).", "levels of the glass in our DFT code, once with HSE06 and twice with dielectric-dependent PBE0, 6 runs (110 atoms): 305 to 1,086 s each on 16 vCPUs (AMD EPYC, Intel Xeon).", "melt and quench of the insulator on the channel with PET-MAD, 10 runs (224 atoms): 840 to 2,180 s each on 16 vCPUs (AMD EPYC, Intel Xeon).", "r²SCAN relaxation of the stack in our DFT code, 10 runs (224 atoms): 108 to 184 s each on 16 vCPUs (AMD EPYC, Intel Xeon)."]}